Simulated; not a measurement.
{"formula": "DyBe13", "space_group": "Fm-3c", "property": "orbital make-up of the electronic states", "method": {"name": "r²SCAN, with Löwdin's projections of the states", "program": "our DFT code", "known_error": "In our tests on 61 crystals, our DFT code and VASP agreed within 0.05 eV on a centre and 1 point on a share nine times in ten, but another choice of orbitals often changes a share by 10 to 60% of itself, and typically moves a centre by 0.1 eV, or by 0.3 for an early metal's d and 0.7 for a metal's p."}, "notes": ["Our DFT code projects the states on free atoms' orbitals, made orthogonal by Löwdin's method, and our own script averages over energy, so counts and shares are approximate.", "A shell's centre is the mean energy of the middle 80% of its filled states, over all its element's atoms, and its marks are the means around their 10% and 90% points. Its count includes its share of the bonds, so a formally empty shell has one too.", "Energies are from the Fermi level, and states are counted down to −17 eV. A shell may have gaps between its marks, so its centre is a mean and needn't be a level. Weight in a distant band can pull a mark far out, and the centre too.", "Densities of states are of both spins, and are converged to about 5%, except beside narrow peaks and in dips. Those at the Fermi level are averaged over about 0.1 eV, so beside a steep edge they take in its tail.", "The d shell of Dy is wide enough to take in part of the neighbours' states, so its weight in the filled states and at the Fermi level can be too high.", "The remaining notes are on the crystal's structure and ground state.", "Dy is calculated as trivalent, with its 4f electrons held in the core, so their moment and levels are left out. Its PAW file is pslibrary's, regenerated with an added f projector that was set by agreement with VASP."], "caution": "Some of these results are doubtful; see the notes after them.", "values": {"filled_shells": {"Dy 5d": {"electrons_per_atom": 2.0, "centre_eV": -2.54, "lower_mark_eV": -6.0, "upper_mark_eV": -0.4}}, "states_at_the_fermi_level_per_eV_per_atom": 0.17, "mean_states_per_eV_per_atom_in_ranges_from_the_fermi_level": {"−1.5 to 0 eV": 0.15, "−0.3 to 0 eV": 0.2, "0 to 0.3 eV": 0.2, "0 to 1.5 eV": 0.14}, "shares_at_the_fermi_level_percent": {"Dy 5d": 23, "the rest": 77}, "states_at_the_fermi_level_per_eV_per_atom_of_its_element": {"Dy 5d": 0.57}}, "structure": {"cell": {"a": 10.178}, "sites": [["Dy", "8a", 0.25, 0.25, 0.25], ["Be", "8b", 0, 0, 0], ["Be", "96i", 0, 0.114, 0.1765]], "relaxed_in": "r²SCAN", "starting_structure": "a calculated one from the Materials Project"}, "ground_state": {"method": "r²SCAN", "program": "our DFT code", "energy_above_hull_meV_per_atom": 0, "magnetic_order_without_4f_moments": "none"}, "notes_on_the_results": {"notes": ["Within 1.5 eV of the Fermi level the density of states, per eV and atom and averaged over about 0.1 eV, is highest (0.32) at −1.45 eV. Within 1.5 eV of the Fermi level it is lowest (0.059) at −0.65 eV.", "The rest of the states lies in shells that aren't named, such as most elements' outer s, or in no orbital, as between the atoms. At the Fermi level it is so large that the named shells are a poor description. Most metals' empty p shells aren't projected on, so their neighbours' counts and shares take in part of that weight."]}, "run_times": {"this_property": ["Our DFT code, r²SCAN single point with density of states (28 atoms, 6×6×6 k-mesh, 11×11×11 k-mesh for the density of states): 9 s on 16 vCPUs (AMD EPYC)."]}}